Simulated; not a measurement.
{"formula": "Sr3In3Sn2", "space_group": "Cmcm", "property": "Bader charges", "method": {"name": "r²SCAN, with Bader's analysis of the density", "program": "our DFT code", "known_error": "In our tests on over 100 crystals, our DFT code's and VASP's mean charges of an element differed by 0.01 e in the median, and by about 0.3 e at most, in perchlorates, where our DFT code's match a calculation with all the electrons."}, "notes": ["Sites are numbered by element in the order of the structure's list, and are given only where an element's atoms differ by 0.05 e or more.", "A Bader charge is not an oxidation state: in a salt it's usually smaller, and in an alloy it also counts how the atoms share the space.", "Our own script averages the atoms' charges, and gives any maximum of the density on a bond between two like atoms of a non-metal or metalloid to those atoms.", "Electrons between the atoms, as in an electride, count as an atom's unless the density has a maximum there.", "The values leave out spin–orbit coupling."], "values": {"mean_charges_e": {"Sr": 1.32, "In": -0.66, "Sn": -0.99}, "charges_of_unlike_sites_e": {"In1": -1.16, "In2": -0.41}, "mean_basin_volumes_Å3": {"Sr": 22.3, "In": 36.4, "Sn": 38.4}}, "structure": {"cell": {"a": 5.14, "b": 11.897, "c": 16.535}, "sites": [["Sr", "4c", 0, 0.149, 0.25], ["Sr", "8f", 0, 0.4227, 0.1113], ["In", "4c", 0, 0.8647, 0.25], ["In", "8f", 0, 0.1211, 0.0337], ["Sn", "8f", 0, 0.2845, 0.6062]], "relaxed_in": "r²SCAN", "starting_structure": "a calculated one from the Alexandria database"}, "ground_state": {"method": "r²SCAN", "program": "our DFT code", "energy_above_hull_meV_per_atom": 84, "magnetic_order": "none"}, "run_times": {"this_property": ["Our DFT code, r²SCAN single point with Bader charges (16 atoms, 225 k-points): 38 s on 16 vCPUs (Intel Xeon)."]}}